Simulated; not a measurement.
{"formula": "Y2Ge", "space_group": "Cmcm", "property": "Bader charges", "method": {"name": "r²SCAN, with Bader's analysis of the density", "program": "our DFT code", "known_error": "In our tests on over 100 crystals, our DFT code's and VASP's mean charges of an element differed by 0.01 e in the median, and by about 0.3 e at most, in perchlorates, where our DFT code's match a calculation with all the electrons."}, "notes": ["Sites are numbered by element in the order of the structure's list, and are given only where an element's atoms differ by 0.05 e or more.", "A Bader charge is not an oxidation state: in a salt it's usually smaller, and in an alloy it also counts how the atoms share the space.", "Our own script averages the atoms' charges, and gives any maximum of the density on a bond between two like atoms of a non-metal or metalloid to those atoms.", "Electrons between the atoms, as in an electride, count as an atom's unless the density has a maximum there."], "caution": "The crystal's structure or ground state is in some doubt; see the notes after the results.", "structure": {"cell": {"a": 4.193, "b": 11.775, "c": 6.462}, "sites": [["Y", "4a", 0, 0, 0], ["Y", "4c", 0, 0.2901, 0.25], ["Ge", "4c", 0, 0.6147, 0.25]], "relaxed_in": "r²SCAN", "starting_structure": "a calculated one from the Open Quantum Materials Database"}, "values": {"mean_charges_e": {"Y": 1.17, "Ge": -2.34}, "charges_of_unlike_sites_e": {"Y1": 0.89, "Y2": 1.45}, "mean_basin_volumes_Å3": {"Y": 21.4, "Ge": 36.9}}, "ground_state": {"method": "r²SCAN", "program": "our DFT code", "energy_above_hull_meV_per_atom": 77, "magnetic_order": "none"}, "notes_on_the_results": {"notes": ["The remaining notes are on the crystal's structure and ground state.", "The crystal's relaxation began in space group Pnma with 12 atoms in the primitive cell, and ended within 0.03 Å of the higher symmetry of space group Cmcm.", "Started from a learned potential's guess instead, DFT relaxes the crystal into another form, with space group Pnma and 25.98 Å³ per atom, which is 16 meV per atom lower, and which the energy above the hull doesn't count."]}, "run_times": {"this_property": ["Our DFT code, r²SCAN single point with Bader charges (6 atoms, 600 k-points): 18 s on 4 vCPUs (AMD EPYC)."]}}